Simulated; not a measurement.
{"formula": "Sc2MgAu2Zn2Al", "space_group": "P-4m2", "property": "electric field gradients and quadrupole couplings", "method": {"name": "r²SCAN", "program": "dft", "known_error": "These runs use's own PAW data, which differ from the ground state's."}, "notes": ["The gradients are for atoms at rest. Vzz is the tensor's principal value of largest size. A coupling is the size of eQVzz/h, for the isotope's tabulated quadrupole moment Q (Stone, IAEA, INDC(NDS)-0833, 2021). A site's number counts its element's sites in the structure's order.", "Spin–orbit coupling is left out, which can move the gradients at and beside Au. In our tests it moved some heavy elements' by next to nothing, and Bi's in Bi₂Se₃ by over half."], "structure": {"cell": {"a": 4.594, "c": 6.553}, "sites": [["Sc", "1a", 0, 0, 0], ["Sc", "1c", 0.5, 0.5, 0.5], ["Mg", "1b", 0.5, 0.5, 0], ["Au", "2g", 0, 0.5, 0.2591], ["Zn", "2g", 0, 0.5, 0.746], ["Al", "1d", 0, 0, 0.5]], "relaxed_in": "r²SCAN", "starting_structure": "a calculated one from the Open Quantum Materials Database"}, "values": {"sites": {"Sc1": {"Vzz_1e21_V_per_m2": 0.6, "asymmetry": 0.0, "isotope": "45Sc", "quadrupole_coupling_size_MHz": 3.2, "highest_NQR_line_MHz": 0.685}, "Sc2": {"Vzz_1e21_V_per_m2": -0.63, "asymmetry": 0.0, "isotope": "45Sc", "quadrupole_coupling_size_MHz": 3.33, "highest_NQR_line_MHz": 0.713}, "Mg": {"Vzz_1e21_V_per_m2": -0.12, "asymmetry": 0.0, "isotope": "25Mg", "quadrupole_coupling_size_MHz": 0.594, "highest_NQR_line_MHz": 0.178}, "Au": {"Vzz_1e21_V_per_m2": 2.17, "asymmetry": 0.38, "Vzz_axis": "at right angles to c", "isotope": "197Au", "quadrupole_coupling_size_MHz": 28.7, "highest_NQR_line_MHz": 14.7}, "Zn": {"Vzz_1e21_V_per_m2": 0.05, "asymmetry": 0.06, "isotope": "67Zn", "quadrupole_coupling_size_MHz": 0.135, "highest_NQR_line_MHz": 0.04}, "Al": {"Vzz_1e21_V_per_m2": 0.26, "asymmetry": 0.0, "isotope": "27Al", "quadrupole_coupling_size_MHz": 0.911, "highest_NQR_line_MHz": 0.273}}}, "ground_state": {"method": "r²SCAN", "program": "dft", "energy_above_hull_meV_per_atom": 41, "magnetic_order": "none"}, "notes_on_the_results": {"notes": ["By Löwdin's projections in the DFT code, Au's d orbitals hold 9.62 electrons, and dxy + dx²−y² − (dxz + dyz)/2 − dz² is −0.02, with z along the axis of Vzz. These counts move charge from anions to cations, so they compare only between sites with like neighbours, and to about 0.03 electron. A positive imbalance makes Vzz more positive, but uneven p orbitals, which aren't counted, often outweigh it.", "The gradient at Au is less sure than the known error says. Those of linear gold(I) were 11 to 38% too small, and those of square-planar gold(III) up to 1.9 mm/s off, most of all where the measured one is near zero.", "At Sc1, Sc2, Mg, Zn and Al, a coarser mesh of k-points may change the gradient by up to a quarter, or by 0.04 × 10²¹ V/m² where it is small."]}, "run_times": {"this_property": ["r²SCAN single point with electric field gradients (8 atoms, 2,916 k-points): 74 s on 4 vCPUs (Intel Xeon).", "r²SCAN single point with electric field gradients on a coarser k-mesh as a check (8 atoms, 1,372 k-points): 66 s on 4 vCPUs (Intel Xeon).", "r²SCAN single point (8 atoms, 640 k-points): 42 s on 4 vCPUs (AMD EPYC).", "Together these used 12 vCPU-minutes."]}}